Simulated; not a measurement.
{"subject": "a clean grain boundary", "material": "Nb (bcc)", "boundary": "Σ17 (530)[001] symmetric tilt boundary", "method": "Plane-wave PAW DFT in our DFT code, at 0 K, without vibrations or spin–orbit coupling. The cell is a periodic bicrystal of 44 atoms, with two equivalent boundaries about 13 Å apart. r²SCAN relaxed its atoms (to 0.01 eV/Å, from a shaken start in place of the program's test for saddles) and its third vector, with the other two held at r²SCAN's bulk lattice. The boundary's energy is the bicrystal's excess over the perfect crystal, on the same k-points in the plane. The work of separation is the energy to part one boundary into two faces in the same repeat, so it has no plastic work and no larger reconstruction. The faces are as the cut leaves them, and may keep part of the boundary. r²SCAN relaxed the faces on a coarser mesh, and their energy is on the bicrystal's. The values in PBEsol and RPBE are single points on r²SCAN's structures, scaled evenly to each method's own bulk volume. The bicrystal's mesh has 112 k-points, a Gaussian smearing of 0.15 eV is extrapolated to none, and the smooth cutoff's middle is 450 eV in r²SCAN, 450 eV in PBEsol and 450 eV in RPBE. The search for lower electronic states was on for these energies.", "search": "Potentials only proposed the structures. 1,627 trials, many with annealing, varied the grains' slide and the boundary's number of atoms, in repeats of up to 2 coincidence cells. Most ran on the learned potential NEP89, and the learned potential PET-MAD ranked the best. The first two searches, which were independent, ended on the same energy. r²SCAN relaxed 4 candidates, and this is the lowest that ended soundly, or the simplest within 0.003 J/m² plus 0.7% of it. The cut is the weakest that the potential found among 31 flat and wavy ones.", "lab_check": "This sort missed its lab check, of clean boundaries in metals. The median of three of our higher-energy boundaries stood for a polycrystal. The energies were measured hot, and ours are at 0 K. Works of separation are unchecked.", "our_tests": "These are of samples from all our crystals. Of 62 boundaries searched again, about three times as long and from other seeds, 4 fell by 3 to 5% in energy and no other by over 1%. In 30, grains 1.7 times as thick changed the energy by 1.3% on average (at most 6.5%), and the excess volume by 0.03 Å (10% of its mean). Relaxing 13 again, with no symmetry and the program's own tolerances and test for saddles, left 12 within 0.5%, while one grain of the other transformed. On six, VASP's r²SCAN was within 3% of our DFT code's in the work of separation, and in the energy within 4%, or 0.003 J/m² for a twin of 0.02.", "doubts": ["Some of these results are doubtful; see the notes after them."], "geometry": {"relation": "The upper grain is the lower one turned by 180° about the boundary's normal.", "disorientation_deg": 28.1, "lower_grain's_directions": {"x": "[001]", "y": "[3-50]"}, "r²SCAN_lattice_constants_A": [3.303, 3.303, 3.303], "in_series": ["symmetric tilt about [001], at 61.9° (the tilt angle, which is 0° on (100))"]}, "boundary_energy_J_m2": {"r²SCAN": 1.072, "PBEsol": 1.17, "RPBE": 1.053}, "work_of_separation_J_m2": {"r²SCAN": 3.67, "PBEsol": 3.84, "RPBE": 3.11}, "agreement": "The methods agree on the sign of the boundary's energy, and span 11% of r²SCAN's value. The methods agree on the sign of the work of separation, and span 20% of r²SCAN's value.", "r²SCAN_plain_faces": {"about": "r²SCAN relaxed the perfect crystal's slab, 14 Å thick or more and in its smallest repeat, at the flat cut on this plane that the potential found weakest. Where the grains' planes differ, it's the mean of their two slabs. The work to those faces is the work of that cleaving less the boundary's energy.", "work_of_cleaving_the_perfect_crystal_J_m2": 4.73, "work_of_separation_to_those_faces_J_m2": 3.66}, "r²SCAN_form": {"about": "A bond joins atoms within 3.99 Å. An atom is disturbed if its nearest shells, of twelve or more atoms, lie, as a root mean square, over a tenth of the shortest bond from their places in either grain. A hole's radius is the distance from its middle to the nearest nucleus. Counts are for one boundary.", "excess_volume_A3_per_A2": 0.19, "repeat_in_coincidence_cells": 1, "repeat's_area_A2": 31.8, "the_boundary's_plane_is": "no mirror or glide plane", "disturbed_atoms_per_nm2": 34.6, "net_bonds_missing_per_nm2": 0.0, "bonds_cut_in_separation_per_nm2": 53.4, "shortest_distances_A": {"bicrystal": {"Nb–Nb": 2.57}, "bulk": {"Nb–Nb": 2.86}}, "roomiest_hole's_radius_A": {"bicrystal": 2.08, "bulk": 1.85}}, "r²SCAN_sites": {"about": "The 10 most disturbed of the boundary's unlike sites, and then the bulk's.", "columns": ["element", "height_over_the_boundary_A", "in_each_repeat", "bonds", "shortest_bond_A", "mean_bond_A", "voronoi_volume_A3", "bader_charge_e"], "rows": [["Nb", 0.0, 1, 16, 2.63, 3.29, 20.0, -0.03], ["Nb", 1.07, 2, 13, 2.57, 3.01, 17.5, -0.11], ["Nb", 1.16, 2, 14, 2.77, 3.06, 18.1, -0.01], ["Nb", 1.41, 2, 15, 2.77, 3.19, 20.0, 0.1], ["Nb", 2.36, 2, 13, 2.63, 3.04, 18.5, -0.02], ["Nb", 3.14, 2, 14, 2.64, 3.07, 17.7, -0.04], ["Nb", 3.51, 2, 14, 2.75, 3.05, 18.1, 0.03], ["Nb", 3.92, 2, 14, 2.75, 3.06, 18.3, 0.04], ["Nb", 4.57, 2, 14, 2.74, 3.06, 18.0, -0.02], ["Nb", 5.24, 2, 14, 2.72, 3.07, 18.0, 0.01], ["Nb", "bulk", null, 14, 2.86, 3.05, 18.0, 0.0]]}, "r²SCAN_other_forms": [{"repeat_in_coincidence_cells": 1, "boundary_energy_J_m2": 1.084, "excess_volume_A3_per_A2": 0.16}], "r²SCAN_structure": {"about": "The relaxed bicrystal, in Cartesian Å. One boundary lies at z = 12.65, and the other at about 0.", "cell": [[3.303, 0.0, 0.0], [1.652, 9.631, 0.0], [0.0, 0.0, 25.3]], "atoms": ["Nb 1.65 3.60 0.00", "Nb 2.59 6.08 1.07", "Nb 4.15 8.46 1.16", "Nb 0.86 1.05 1.41", "Nb 2.76 3.28 2.36", "Nb 1.01 5.63 3.14", "Nb 2.56 8.02 3.51", "Nb 2.54 0.56 3.92", "Nb 0.98 2.74 4.57", "Nb 2.65 5.09 5.24", "Nb 4.24 7.46 5.83", "Nb 0.90 0.00 6.33", "Nb 2.59 2.17 6.82", "Nb 1.00 4.54 7.41", "Nb 2.63 6.90 8.08", "Nb 4.20 9.07 8.73", "Nb 0.91 1.61 9.14", "Nb 2.66 4.00 9.51", "Nb 1.11 6.35 10.29", "Nb 2.52 8.58 11.24", "Nb 2.50 1.17 11.49", "Nb 0.94 3.55 11.58", "Nb 3.30 6.04 12.65", "Nb 2.36 3.55 13.72", "Nb 0.80 1.17 13.81", "Nb 4.09 8.58 14.06", "Nb 2.19 6.35 15.01", "Nb 3.95 4.00 15.79", "Nb 2.40 1.61 16.16", "Nb 2.41 9.07 16.57", "Nb 3.98 6.90 17.22", "Nb 2.30 4.54 17.89", "Nb 0.71 2.17 18.48", "Nb 2.40 0.00 18.98", "Nb 2.36 7.46 19.47", "Nb 3.96 5.09 20.06", "Nb 2.33 2.74 20.73", "Nb 0.76 0.56 21.38", "Nb 4.05 8.02 21.79", "Nb 2.30 5.63 22.16", "Nb 3.85 3.28 22.94", "Nb 2.44 1.05 23.89", "Nb 2.45 8.46 24.14", "Nb 4.02 6.08 24.23"]}, "notes_on_the_results": {"doubts": ["The grains are distorted even in their middles (an atom's neighbours lie up to 0.13 Å from their places), so the two boundaries interact. ", "Its other forms may differ from it only in their grains' thickness."]}, "run_times": ["search for the boundary's low forms, on the learned potential NEP89 (in LAMMPS) and the learned potential PET-MAD, 2 runs: 331 to 383 s each on 16 vCPUs (AMD EPYC).", "r²SCAN relaxation of the bulk, in our DFT code (1 atoms): 16 s on 16 vCPUs (AMD EPYC).", "r²SCAN relaxation of one form of the boundary, with single points of it and of the perfect crystal, in our DFT code, 4 runs (44 to 46 atoms): 178 to 304 s each on 16 vCPUs (AMD EPYC, AMD EPYC 9755, Intel Xeon, Intel Xeon 6975P-C).", "r²SCAN single points of the bicrystal and the perfect crystal, in our DFT code, 2 runs (44 to 46 atoms): 452 to 639 s each on 16 vCPUs (AMD EPYC, Intel Xeon).", "search for the weakest cut, on the learned potential PET-MAD (44 atoms): 53 s on 16 vCPUs (AMD EPYC).", "r²SCAN relaxation and single point of the cleaved cell, in our DFT code, 2 runs (25 to 44 atoms): 447 to 1,716 s each on 16 vCPUs (Intel Xeon).", "PBEsol relaxation of the bulk, in our DFT code (1 atoms): 12 s on 16 vCPUs (AMD EPYC).", "PBEsol single points of the bicrystal and the perfect crystal, in our DFT code (44 atoms): 210 s on 16 vCPUs (AMD EPYC).", "PBEsol single point of the cleaved cell, in our DFT code (44 atoms): 271 s on 16 vCPUs (AMD EPYC).", "RPBE relaxation of the bulk, in our DFT code (1 atoms): 12 s on 16 vCPUs (AMD EPYC).", "RPBE single points of the bicrystal and the perfect crystal, in our DFT code (44 atoms): 265 s on 16 vCPUs (AMD EPYC).", "RPBE single point of the cleaved cell, in our DFT code (44 atoms): 390 s on 16 vCPUs (Intel Xeon).", "search for the perfect crystal's weakest flat cut, on the learned potential PET-MAD (25 atoms): 28 s on 8 vCPUs (Intel Xeon)."]}